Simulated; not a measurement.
{"formula": "Mn2(HPO3)F2", "space_group": "Pnma", "property": "infrared spectrum", "method": {"name": "r²SCAN+U (U = 1.7 eV on Mn), from the harmonic vibrations at Γ and the Born charges, with those charges from Berry phases, and with the electronic permittivity in HSE06", "program": "dft", "known_error": "In our tests of r²SCAN on 200 measured infrared and Raman lines of 41 crystals, half of the frequencies were within 1.6% and nine in ten within 7%, soft ones worst, but no intensity was compared with a measurement; none of those tests was on a magnet."}, "notes": ["In our tests HSE06's electronic permittivity was 5% below the measured one in MnO, and 7 to 25% below PBEsol+U's in four oxides.", "By symmetry, the optical modes are 15Ag + 12B1g + 15B2g + 12B3g, seen in Raman spectra alone; 14B1u + 11B2u + 14B3u, seen in infrared spectra alone; and 12Au, seen in neither.", "Only a few kinds of bond are examined in naming a mode's motion, so it may also stretch others.", "The lines are at their harmonic, transverse frequencies. Stability away from Γ wasn't calculated. Intensities are areas, averaged over directions and for a mole of the formula as it's written. A relative one has the largest as 100, and is null where symmetry forbids the line. Brackets give the direction of the field that is absorbed. Only the main shares of the kinetic energy are given.", "Harmonic stretches of bonds to H lie several per cent above the real ones.", "The remaining notes are on the crystal's structure and ground state.", "In our tests on oxides of divalent Mn or Ni, the gap in r²SCAN with a U was mostly too narrow, by up to 1.8 eV.", "r²SCAN+U can choose the wrong magnetic order, or give one to a crystal that really has none."], "values": {"infrared_active_lines": 39, "strongest_line_cm-1": 1055, "its_intensity_km_per_mol": 860, "total_intensity_km_per_mol": 3818, "highest_polar_longitudinal_frequency_cm-1": 2547, "lines": [{"frequency_cm-1": 71, "symmetry": "Au", "relative_intensity": null, "raman_active": false, "kinetic_energy": "Mn 65%, F 18%"}, {"frequency_cm-1": 81, "symmetry": "B2u (∥ b)", "relative_intensity": 0, "raman_active": false, "kinetic_energy": "Mn 72%, F 23%"}, {"frequency_cm-1": 99, "symmetry": "B1u (∥ c)", "relative_intensity": 0, "raman_active": false, "kinetic_energy": "O 42%, F 30%, P 17%"}, {"frequency_cm-1": 112, "symmetry": "B3g", "relative_intensity": null, "raman_active": true, "kinetic_energy": "Mn 74%"}, {"frequency_cm-1": 118, "symmetry": "B3u (∥ a)", "relative_intensity": 2, "raman_active": false, "kinetic_energy": "Mn 60%, O 23%"}, {"frequency_cm-1": 118, "symmetry": "Ag", "relative_intensity": null, "raman_active": true, "kinetic_energy": "O 42%, P 33%, Mn 20%", "motion": "shifts HPO₃ groups"}, {"frequency_cm-1": 120, "symmetry": "Au", "relative_intensity": null, "raman_active": false, "kinetic_energy": "Mn 70%, O 27%"}, {"frequency_cm-1": 122, "symmetry": "B1g", "relative_intensity": null, "raman_active": true, "kinetic_energy": "F 43%, Mn 40%, O 17%"}, {"frequency_cm-1": 123, "symmetry": "B2g", "relative_intensity": null, "raman_active": true, "kinetic_energy": "O 31%, F 30%, Mn 23%"}, {"frequency_cm-1": 127, "symmetry": "B2u (∥ b)", "relative_intensity": 0, "raman_active": false, "kinetic_energy": "Mn 64%, O 23%"}, {"frequency_cm-1": 129, "symmetry": "Ag", "relative_intensity": null, "raman_active": true, "kinetic_energy": "Mn 47%, O 28%"}, {"frequency_cm-1": 133, "symmetry": "B3u (∥ a)", "relative_intensity": 0, "raman_active": false, "kinetic_energy": "Mn 32%, O 26%, F 26%"}, {"frequency_cm-1": 133, "symmetry": "B2g", "relative_intensity": null, "raman_active": true, "kinetic_energy": "O 47%, P 34%", "motion": "shifts HPO₃ groups"}, {"frequency_cm-1": 136, "symmetry": "B3g", "relative_intensity": null, "raman_active": true, "kinetic_energy": "F 73%"}, {"frequency_cm-1": 139, "symmetry": "Ag", "relative_intensity": null, "raman_active": true, "kinetic_energy": "F 56%, Mn 34%"}, {"frequency_cm-1": 143, "symmetry": "Au", "relative_intensity": null, "raman_active": false, "kinetic_energy": "F 68%, Mn 22%"}, {"frequency_cm-1": 144, "symmetry": "B1u (∥ c)", "relative_intensity": 0, "raman_active": false, "kinetic_energy": "Mn 52%, F 22%, O 15%"}, {"frequency_cm-1": 144, "symmetry": "B1g", "relative_intensity": null, "raman_active": true, "kinetic_energy": "Mn 72%, F 26%"}, {"frequency_cm-1": 152, "symmetry": "B2g", "relative_intensity": null, "raman_active": true, "kinetic_energy": "Mn 68%, F 20%"}, {"frequency_cm-1": 153, "symmetry": "B1g", "relative_intensity": null, "raman_active": true, "kinetic_energy": "Mn 57%, F 36%"}, {"frequency_cm-1": 157, "symmetry": "B3u (∥ a)", "relative_intensity": 5, "raman_active": false, "kinetic_energy": "F 39%, O 27%, Mn 19%"}, {"frequency_cm-1": 160, "symmetry": "B2g", "relative_intensity": null, "raman_active": true, "kinetic_energy": "F 45%, O 44%"}, {"frequency_cm-1": 168, "symmetry": "Ag", "relative_intensity": null, "raman_active": true, "kinetic_energy": "F 36%, O 28%, Mn 25%"}, {"frequency_cm-1": 169, "symmetry": "B3u (∥ a)", "relative_intensity": 7, "raman_active": false, "kinetic_energy": "O 53%, Mn 17%"}, {"frequency_cm-1": 173, "symmetry": "B3g", "relative_intensity": null, "raman_active": true, "kinetic_energy": "Mn 71%"}, {"frequency_cm-1": 173, "symmetry": "B2u (∥ b)", "relative_intensity": 11, "raman_active": false, "kinetic_energy": "F 76%"}, {"frequency_cm-1": 174, "symmetry": "Ag", "relative_intensity": null, "raman_active": true, "kinetic_energy": "Mn 63%, O 25%"}, {"frequency_cm-1": 186, "symmetry": "Au", "relative_intensity": null, "raman_active": false, "kinetic_energy": "O 37%, P 24%, F 23%", "motion": "shifts HPO₃ groups"}, {"frequency_cm-1": 188, "symmetry": "B1g", "relative_intensity": null, "raman_active": true, "kinetic_energy": "Mn 77%"}, {"frequency_cm-1": 192, "symmetry": "B1u (∥ c)", "relative_intensity": 0, "raman_active": false, "kinetic_energy": "F 45%, O 28%, Mn 17%"}, {"frequency_cm-1": 204, "symmetry": "B3g", "relative_intensity": null, "raman_active": true, "kinetic_energy": "O 71%, F 22%", "motion": "turns HPO₃ groups"}, {"frequency_cm-1": 209, "symmetry": "B1u (∥ c)", "relative_intensity": 11, "raman_active": false, "kinetic_energy": "O 44%, Mn 41%"}, {"frequency_cm-1": 210, "symmetry": "Ag", "relative_intensity": null, "raman_active": true, "kinetic_energy": "Mn 61%, O 23%"}, {"frequency_cm-1": 218, "symmetry": "B2u (∥ b)", "relative_intensity": 11, "raman_active": false, "kinetic_energy": "O 66%, Mn 23%", "motion": "turns HPO₃ groups"}, {"frequency_cm-1": 223, "symmetry": "Au", "relative_intensity": null, "raman_active": false, "kinetic_energy": "O 40%, Mn 34%, F 26%"}, {"frequency_cm-1": 229, "symmetry": "B1u (∥ c)", "relative_intensity": 8, "raman_active": false, "kinetic_energy": "Mn 54%, O 28%"}, {"frequency_cm-1": 230, "symmetry": "Ag", "relative_intensity": null, "raman_active": true, "kinetic_energy": "F 44%, O 34%"}, {"frequency_cm-1": 233, "symmetry": "B1g", "relative_intensity": null, "raman_active": true, "kinetic_energy": "O 56%, F 37%"}, {"frequency_cm-1": 239, "symmetry": "B2g", "relative_intensity": null, "raman_active": true, "kinetic_energy": "Mn 61%, O 26%"}, {"frequency_cm-1": 244, "symmetry": "B1g", "relative_intensity": null, "raman_active": true, "kinetic_energy": "O 64%, Mn 21%", "motion": "stretches Mn–O"}, {"frequency_cm-1": 251, "symmetry": "B3u (∥ a)", "relative_intensity": 2, "raman_active": false, "kinetic_energy": "Mn 56%, F 18%, O 17%", "motion": "stretches Mn–O"}, {"frequency_cm-1": 255, "symmetry": "B3g", "relative_intensity": null, "raman_active": true, "kinetic_energy": "Mn 35%, F 33%, O 28%"}, {"frequency_cm-1": 255, "symmetry": "Au", "relative_intensity": null, "raman_active": false, "kinetic_energy": "O 60%, Mn 29%", "motion": "turns HPO₃ groups"}, {"frequency_cm-1": 260, "symmetry": "B2u (∥ b)", "relative_intensity": 20, "raman_active": false, "kinetic_energy": "O 45%, Mn 29%, P 23%", "motion": "stretches Mn–O"}, {"frequency_cm-1": 263, "symmetry": "B2g", "relative_intensity": null, "raman_active": true, "kinetic_energy": "F 55%, O 19%, Mn 19%"}, {"frequency_cm-1": 263, "symmetry": "B1g", "relative_intensity": null, "raman_active": true, "kinetic_energy": "O 42%, P 41%", "motion": "shifts HPO₃ groups"}, {"frequency_cm-1": 271, "symmetry": "B3g", "relative_intensity": null, "raman_active": true, "kinetic_energy": "Mn 61%, F 28%", "motion": "stretches Mn–F"}, {"frequency_cm-1": 277, "symmetry": "B1u (∥ c)", "relative_intensity": 1, "raman_active": false, "kinetic_energy": "F 51%, Mn 36%", "motion": "stretches Mn–F"}, {"frequency_cm-1": 279, "symmetry": "B2g", "relative_intensity": null, "raman_active": true, "kinetic_energy": "Mn 81%", "motion": "stretches Mn–F"}, {"frequency_cm-1": 281, "symmetry": "B3g", "relative_intensity": null, "raman_active": true, "kinetic_energy": "O 60%, Mn 23%, P 16%", "motion": "stretches Mn–O"}, {"frequency_cm-1": 286, "symmetry": "Au", "relative_intensity": null, "raman_active": false, "kinetic_energy": "Mn 35%, F 34%, O 19%"}, {"frequency_cm-1": 295, "symmetry": "B3u (∥ a)", "relative_intensity": 2, "raman_active": false, "kinetic_energy": "O 33%, Mn 30%, P 20%"}, {"frequency_cm-1": 298, "symmetry": "B2g", "relative_intensity": null, "raman_active": true, "kinetic_energy": "F 38%, Mn 25%, O 23%", "motion": "stretches Mn–F and Mn–O"}, {"frequency_cm-1": 302, "symmetry": "Ag", "relative_intensity": null, "raman_active": true, "kinetic_energy": "F 46%, Mn 24%, O 17%", "motion": "stretches Mn–F"}, {"frequency_cm-1": 304, "symmetry": "B2u (∥ b)", "relative_intensity": 6, "raman_active": false, "kinetic_energy": "F 42%, O 30%, Mn 26%", "motion": "stretches Mn–F and Mn–O"}, {"frequency_cm-1": 311, "symmetry": "Au", "relative_intensity": null, "raman_active": false, "kinetic_energy": "F 76%, Mn 19%", "motion": "stretches Mn–F"}, {"frequency_cm-1": 312, "symmetry": "B1u (∥ c)", "relative_intensity": 33, "raman_active": false, "kinetic_energy": "F 78%, Mn 20%", "motion": "stretches Mn–F"}, {"frequency_cm-1": 319, "symmetry": "B3u (∥ a)", "relative_intensity": 39, "raman_active": false, "kinetic_energy": "F 76%, Mn 21%", "motion": "stretches Mn–F"}, {"frequency_cm-1": 320, "symmetry": "B3g", "relative_intensity": null, "raman_active": true, "kinetic_energy": "O 41%, F 32%", "motion": "stretches Mn–O and Mn–F"}, {"frequency_cm-1": 321, "symmetry": "B2u (∥ b)", "relative_intensity": 0, "raman_active": false, "kinetic_energy": "F 61%, Mn 20%, O 17%", "motion": "stretches Mn–F"}, {"frequency_cm-1": 324, "symmetry": "B1g", "relative_intensity": null, "raman_active": true, "kinetic_energy": "O 48%, F 30%", "motion": "turns HPO₃ groups"}, {"frequency_cm-1": 357, "symmetry": "B1u (∥ c)", "relative_intensity": 0, "raman_active": false, "kinetic_energy": "F 45%, O 20%, Mn 16%", "motion": "stretches Mn–F"}, {"frequency_cm-1": 365, "symmetry": "B2u (∥ b)", "relative_intensity": 8, "raman_active": false, "kinetic_energy": "F 52%, O 39%", "motion": "stretches Mn–F"}, {"frequency_cm-1": 370, "symmetry": "B3u (∥ a)", "relative_intensity": 2, "raman_active": false, "kinetic_energy": "F 77%, Mn 16%", "motion": "stretches Mn–F"}, {"frequency_cm-1": 381, "symmetry": "Au", "relative_intensity": null, "raman_active": false, "kinetic_energy": "O 52%, F 40%", "motion": "stretches Mn–O and Mn–F"}, {"frequency_cm-1": 389, "symmetry": "Ag", "relative_intensity": null, "raman_active": true, "kinetic_energy": "F 88%", "motion": "stretches Mn–F"}, {"frequency_cm-1": 392, "symmetry": "B1g", "relative_intensity": null, "raman_active": true, "kinetic_energy": "F 89%", "motion": "stretches Mn–F"}, {"frequency_cm-1": 409, "symmetry": "B3g", "relative_intensity": null, "raman_active": true, "kinetic_energy": "F 84%", "motion": "stretches Mn–F"}, {"frequency_cm-1": 417, "symmetry": "B2g", "relative_intensity": null, "raman_active": true, "kinetic_energy": "F 93%", "motion": "stretches Mn–F"}, {"frequency_cm-1": 458, "symmetry": "B2g", "relative_intensity": null, "raman_active": true, "kinetic_energy": "O 80%, P 15%", "motion": "bends HPO₃ groups"}, {"frequency_cm-1": 463, "symmetry": "B3u (∥ a)", "relative_intensity": 2, "raman_active": false, "kinetic_energy": "O 81%", "motion": "bends HPO₃ groups"}, {"frequency_cm-1": 465, "symmetry": "Ag", "relative_intensity": null, "raman_active": true, "kinetic_energy": "O 79%", "motion": "bends HPO₃ groups"}, {"frequency_cm-1": 467, "symmetry": "B1u (∥ c)", "relative_intensity": 1, "raman_active": false, "kinetic_energy": "O 77%", "motion": "bends HPO₃ groups"}, {"frequency_cm-1": 509, "symmetry": "B3g", "relative_intensity": null, "raman_active": true, "kinetic_energy": "O 79%", "motion": "bends HPO₃ groups"}, {"frequency_cm-1": 513, "symmetry": "Au", "relative_intensity": null, "raman_active": false, "kinetic_energy": "O 84%", "motion": "bends HPO₃ groups"}, {"frequency_cm-1": 513, "symmetry": "B2u (∥ b)", "relative_intensity": 6, "raman_active": false, "kinetic_energy": "O 85%", "motion": "bends HPO₃ groups"}, {"frequency_cm-1": 523, "symmetry": "B1g", "relative_intensity": null, "raman_active": true, "kinetic_energy": "O 90%", "motion": "bends HPO₃ groups"}, {"frequency_cm-1": 572, "symmetry": "Ag", "relative_intensity": null, "raman_active": true, "kinetic_energy": "O 61%, P 37%", "motion": "bends HPO₃ groups"}, {"frequency_cm-1": 580, "symmetry": "B3u (∥ a)", "relative_intensity": 7, "raman_active": false, "kinetic_energy": "O 63%, P 33%", "motion": "bends HPO₃ groups"}, {"frequency_cm-1": 580, "symmetry": "B2g", "relative_intensity": null, "raman_active": true, "kinetic_energy": "O 60%, P 38%", "motion": "bends HPO₃ groups"}, {"frequency_cm-1": 583, "symmetry": "B1u (∥ c)", "relative_intensity": 17, "raman_active": false, "kinetic_energy": "O 64%, P 33%", "motion": "bends HPO₃ groups"}, {"frequency_cm-1": 969, "symmetry": "B1u (∥ c)", "relative_intensity": 23, "raman_active": false, "kinetic_energy": "O 85%", "motion": "stretches P–O symmetrically"}, {"frequency_cm-1": 971, "symmetry": "B3u (∥ a)", "relative_intensity": 1, "raman_active": false, "kinetic_energy": "O 83%, P 15%", "motion": "stretches P–O"}, {"frequency_cm-1": 973, "symmetry": "B2g", "relative_intensity": null, "raman_active": true, "kinetic_energy": "O 84%", "motion": "stretches P–O"}, {"frequency_cm-1": 973, "symmetry": "Ag", "relative_intensity": null, "raman_active": true, "kinetic_energy": "O 81%, P 18%", "motion": "stretches P–O"}, {"frequency_cm-1": 1007, "symmetry": "B1u (∥ c)", "relative_intensity": 2, "raman_active": false, "kinetic_energy": "H 91%", "motion": "bends HPO₃ groups"}, {"frequency_cm-1": 1008, "symmetry": "B2g", "relative_intensity": null, "raman_active": true, "kinetic_energy": "H 91%", "motion": "bends HPO₃ groups"}, {"frequency_cm-1": 1009, "symmetry": "B3u (∥ a)", "relative_intensity": 11, "raman_active": false, "kinetic_energy": "H 88%", "motion": "bends HPO₃ groups"}, {"frequency_cm-1": 1009, "symmetry": "Ag", "relative_intensity": null, "raman_active": true, "kinetic_energy": "H 90%", "motion": "bends HPO₃ groups"}, {"frequency_cm-1": 1020, "symmetry": "B2u (∥ b)", "relative_intensity": 18, "raman_active": false, "kinetic_energy": "H 87%", "motion": "bends HPO₃ groups"}, {"frequency_cm-1": 1024, "symmetry": "B1g", "relative_intensity": null, "raman_active": true, "kinetic_energy": "H 90%", "motion": "bends HPO₃ groups"}, {"frequency_cm-1": 1024, "symmetry": "Au", "relative_intensity": null, "raman_active": false, "kinetic_energy": "H 90%", "motion": "bends HPO₃ groups"}, {"frequency_cm-1": 1027, "symmetry": "B3g", "relative_intensity": null, "raman_active": true, "kinetic_energy": "H 90%", "motion": "bends HPO₃ groups"}, {"frequency_cm-1": 1031, "symmetry": "B3u (∥ a)", "relative_intensity": 71, "raman_active": false, "kinetic_energy": "O 64%, P 34%", "motion": "stretches P–O antisymmetrically"}, {"frequency_cm-1": 1040, "symmetry": "Ag", "relative_intensity": null, "raman_active": true, "kinetic_energy": "O 67%, P 32%", "motion": "stretches P–O antisymmetrically"}, {"frequency_cm-1": 1051, "symmetry": "B1u (∥ c)", "relative_intensity": 6, "raman_active": false, "kinetic_energy": "O 59%, P 41%", "motion": "stretches P–O antisymmetrically"}, {"frequency_cm-1": 1053, "symmetry": "Au", "relative_intensity": null, "raman_active": false, "kinetic_energy": "O 57%, P 42%", "motion": "stretches P–O antisymmetrically"}, {"frequency_cm-1": 1055, "symmetry": "B2u (∥ b)", "relative_intensity": 100, "raman_active": false, "kinetic_energy": "O 58%, P 39%", "motion": "stretches P–O antisymmetrically"}, {"frequency_cm-1": 1088, "symmetry": "B2g", "relative_intensity": null, "raman_active": true, "kinetic_energy": "O 59%, P 40%", "motion": "stretches P–O antisymmetrically"}, {"frequency_cm-1": 1099, "symmetry": "B3g", "relative_intensity": null, "raman_active": true, "kinetic_energy": "O 57%, P 42%", "motion": "stretches P–O antisymmetrically"}, {"frequency_cm-1": 1144, "symmetry": "B1g", "relative_intensity": null, "raman_active": true, "kinetic_energy": "O 56%, P 43%", "motion": "stretches P–O antisymmetrically"}, {"frequency_cm-1": 2546, "symmetry": "B1u (∥ c)", "relative_intensity": 6, "raman_active": false, "kinetic_energy": "H 97%", "motion": "stretches P–H"}, {"frequency_cm-1": 2546, "symmetry": "B3u (∥ a)", "relative_intensity": 0, "raman_active": false, "kinetic_energy": "H 97%", "motion": "stretches P–H"}, {"frequency_cm-1": 2546, "symmetry": "B2g", "relative_intensity": null, "raman_active": true, "kinetic_energy": "H 97%", "motion": "stretches P–H"}, {"frequency_cm-1": 2546, "symmetry": "Ag", "relative_intensity": null, "raman_active": true, "kinetic_energy": "H 97%", "motion": "stretches P–H"}]}, "structure": {"cell": {"a": 7.586, "b": 10.234, "c": 5.53}, "sites": [["Mn", "8d", 0.0978, 0.0616, 0.2508], ["H", "4c", 0.2632, 0.25, 0.6865], ["P", "4c", 0.3356, 0.25, 0.9179], ["O", "4c", 0.1819, 0.25, 0.1012], ["O", "8d", 0.0518, 0.6265, 0.4419], ["F", "8d", 0.1547, 0.5453, 0.9277]], "relaxed_in": "r²SCAN+U (U = 1.7 eV on Mn)", "starting_structure": "a measured one from the Crystallography Open Database"}, "ground_state": {"method": "r²SCAN+U", "program": "dft", "energy_above_hull_meV_per_atom": 0, "magnetic_order": "antiferromagnetic"}, "notes_on_the_results": {"notes": ["The Born charges, as means over directions and each element's atoms, are 2.40 for Mn, −0.19 for H, 2.88 for P, −1.68 for O and −1.23 for F. A line's dipole needn't follow from the mean Born charges, since their principal values run from 1.83 to 3.47 for P, from −2.60 to −0.90 for O and from −1.50 to −0.81 for F."]}, "run_times": {"this_property": ["r²SCAN+U finite-difference Γ-point phonons with their ground state (36 atoms, 24 k-points, spin-polarised): 20 min on 16 vCPUs (Intel Xeon).", "r²SCAN+U single point with Berry-phase polarisation, 31 runs (36 atoms, 36 k-points, spin-polarised): 13 to 73 s each on 16 vCPUs (Intel Xeon), summing to 21 min.", "HSE06 single point (36 atoms, 8 k-points, spin-polarised): 50 s on 16 vCPUs (Intel Xeon).", "HSE06 DFPT permittivity and Born charges with their ground state (36 atoms, 8 k-points, further k-points of its own for the field's response, spin-polarised): 14 min on 32 vCPUs (Intel Xeon).", "Together these used 18 vCPU-hours."]}}